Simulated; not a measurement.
{"subject": "Si₃Ge with C on 0.521% of the Si sites (1.9×10²⁰ cm⁻³)", "series": ["Dopants on 0.521% of the Si sites of Si₃Ge (1.9×10²⁰ cm⁻³)", "C on Si in Si₃Ge"], "host": {"name": "Si₃Ge", "space_group": "P-4m2", "conventional_vectors_ang": {"a": [0.0, -3.886, 0.0], "b": [3.886, 0.0, 0.0], "c": [0.0, 0.0, 5.493]}, "about": "Its lattice was relaxed beforehand in our DFT code, with r²SCAN. It's an ordered model of an alloy whose real crystals are usually disordered.", "conduction_edge_at": "M", "valence_edge_at": "Γ"}, "cell": {"about": "One neutral dopant in a periodic cell with the undoped lattice, so the dopants form an ordered array, all of them substitutional, with no pairs, clusters or compensating defects. It doesn't show whether so much can be dissolved, or how much of it would be active in a real sample. In particular, one neutral dopant can't form a negative DX centre by taking another's electron.", "formula": "Ge64Si191C", "nearest_dopants_apart_ang": 19.0, "vectors_ang": [[0.0, 15.542, 10.985], [15.542, 0.0, -10.985], [0.0, 15.542, -10.985]]}, "structure": {"method": "r²SCAN in VASP 6.6.1 (our patched build), on a k-mesh of 3×3×3, through Γ, with our own optimiser. PBEsol first relaxed 12 starts with no symmetry in a cell of 64 atoms: the dopant on each of the 2 distinct sites, and on the best one or two, with its neighbours moved out or in, with a bond broken in either of two ways, and shaken. r²SCAN then relaxed the lowest few there, each with the symmetry that it nearly had, and the best once more with no symmetry and a bond stretched. The lowest, and up to three others that might be lower at this concentration, were then relaxed in this cell. A form with less symmetry is taken only if it's lower by about 0.03 eV. In r²SCAN, a dopant whose valence differs from the replaced atom's began with a moment, and unless one is given lost it, or was lower without it. A hybrid's own relaxation, which wasn't run, might trap a carrier that this leaves free.", "site": "Si 1c, beside 4 Si", "point_group": "-42m", "keeps_the_site's_symmetry": true, "dopant's_move_ang": 0.0, "bonds_ang": ["Si 2.021", "Si 2.021", "Si 2.021", "Si 2.021"], "the_replaced_atom's_bonds_ang": ["Si 2.362", "Si 2.362", "Si 2.362", "Si 2.362"], "atoms_near_the_dopant_ang": ["C 0.000 0.000 0.000", "Si -1.662 0.000 -1.150", "Si 0.000 -1.662 1.150", "Si 0.000 1.662 1.150", "Si 1.662 0.000 -1.150", "Si 0.000 3.778 -0.012", "Si 3.778 0.000 0.012", "Si 0.000 -3.778 -0.012", "Si -3.778 0.000 0.012", "Ge -1.886 -1.894 -2.673", "Ge -1.886 1.894 -2.673", "Ge 1.886 -1.894 -2.673", "Ge -1.894 -1.886 2.673", "Ge 1.886 1.894 -2.673", "Ge -1.894 1.886 2.673", "Ge 1.894 -1.886 2.673", "Ge 1.894 1.886 2.673"], "other_forms": [{"energy_over_it_eV": 0.28, "site": "Si 2g, beside 2 Si and 2 Ge", "point_group": "mm2", "keeps_the_site's_symmetry": true, "dopant's_move_ang": 0.04, "bonds_ang": ["Si 1.996", "Si 1.996", "Ge 2.120", "Ge 2.120"]}], "notes": ["Another site or form lies close, and the other methods might prefer it."]}, "lattice_strain": {"method": "r²SCAN in VASP 6.6.1 (our patched build): the doped cell's stress, less the undoped cell's and corrected for the plane waves' cutoff and the forces left on its atoms, over the host's stiffness. This is the strain that would free the cell, to first order, averaged over the dopant's orientations. It includes the free carriers' own effect. The bands below are at the undoped lattice, and the gap's further change is the undoped host's under this strain, in r²SCAN.", "known_error": "Against measured lattices, for 17 dopants in Si, Ge, diamond, GaAs, GaSb and two oxides, the median error in the strain over the dopants' density was 0.25 Å³, or 9%, with every sign right, which passed our check. In those oxides, Nb's in SrTiO₃ was 1% too large, and Sn's in In₂O₃ 37% too small. It has no layered host.", "mean_linear_strain_percent": -0.159, "by_axis_percent": {"across c": -0.163, "along c": -0.153}, "linear_strain_over_the_dopants'_density_ang3": -8.46, "gap's_further_change_eV": -0.01}, "bands": {"method": "Each method is a self-consistent run in VASP 6.6.1 (our patched build) on the structure above, with a Gaussian smearing of 0.08 eV and no spin–orbit coupling. Our own script unfolds its orbitals by projecting them on the host's Bloch states. A doped cell's band edge is where most of the weight of the host's edge state has gone, so the dopant's own states may lie in the gap beyond it. Where the dopant splits degenerate states, an edge or valley is the mean of those that fold onto one k-point of the cell. Changes are from the same cell with no dopant, and an edge's own shift is against the mean potential at the cores of the host's atoms beyond the dopant's neighbours. A share on an atom is that of the weight within all the atoms' spheres. Carriers count as free where over half of their orbital (or 35%, if that gives a whole number of them) lies on the host's few states nearest the edge, or nearly all on its nearest dozen, and the edge itself holds some. Two filled orbitals that share one such state evenly count as one. The plane waves reach 430 eV, with the PAW files C_GW, Ge_GW and Si_GW. The array folds host states near the conduction edge onto each other, and the dopant's self-consistent potential mixes them. The scattering potential is the root-mean-square matrix element between those that first become nearly level, about 0.20 eV from the edge and 0.40 Å⁻¹ apart, times the cell's volume. Where a second band is nearly level at the same wavevector, the mean includes the element with it too, which may be zero by symmetry. In the Born approximation the rate of scattering between them goes as its square. It isn't a mobility, and says nothing of scattering between other states. It's left out where the dopant mixes them strongly with further levels.", "known_error": "For 11 isovalent dopants in tetrahedral hosts and In₂O₃, HSE06's change of gap, with the lattice free, always had the measured sign, and a median error of 0.02 eV, or 18% (15 to 34% in the meta-GGAs). It missed our check on the differences between one host's dopants. In our tests on F in ZnO and Al in Si, a cutoff of 620 eV with finer grids moved the meta-GGAs' change of gap, Fermi level and mass by at most 1%. For Al in 54 atoms of Si, a finer k-mesh moved HSE06's by 3%, 1% and under 1%. The array's shape matters. For 147 dopants in two shapes of cell, scaled to one concentration, r²SCAN's change of gap differed by a median of 0.012 eV (28% of it), and for one in ten by over 0.04 eV, or more than its own size.", "r²SCAN, a meta-GGA": {"k_mesh": "3×3×3, through Γ", "spin": "It was run without spin.", "outcome": "It gives no free carriers.", "undoped_gap_eV": 0.553, "gap_change_eV": -0.006, "conduction_edge": {"shift_eV": -0.008, "weight_kept_percent": 99, "on_the_dopant_percent": 0.0}, "valence_edge": {"shift_eV": -0.002, "weight_kept_percent": 98, "on_the_dopant_percent": 0.4}, "gap_between_the_cell's_filled_and_empty_bands_at_the_k_points_run_eV": 0.546, "next_valleys": [{"band": "conduction", "at": "0.33 of the way from Γ to Z", "from_the_edge_when_undoped_eV": 0.189, "change_eV": 0.011}], "conduction_band_at_the_level_that_one_electron_for_each_dopant_would_reach": {"slope_over_the_undoped_band's": 1.01, "at_each_pair_of_k_points": [0.99, 1.01, 1.01, 1.0], "with_only_the_seven_nearest_put_down_to_the_array": 1.0, "with_the_array's_own_slowing": 0.99, "weight_kept_percent": 99, "on_the_dopant_percent": 0.1, "on_the_replaced_atom_when_undoped_percent": 0.3}, "scattering_potential_for_electrons_eV_ang3": 30.0}, "TASK, a meta-GGA made for band gaps": {"k_mesh": "3×3×3, through Γ", "spin": "It was run without spin.", "outcome": "It gives no free carriers.", "undoped_gap_eV": 0.756, "gap_change_eV": -0.007, "conduction_edge": {"shift_eV": -0.009, "weight_kept_percent": 99, "on_the_dopant_percent": 0.0}, "valence_edge": {"shift_eV": -0.002, "weight_kept_percent": 99, "on_the_dopant_percent": 0.3}, "gap_between_the_cell's_filled_and_empty_bands_at_the_k_points_run_eV": 0.749, "next_valleys": [{"band": "conduction", "at": "0.33 of the way from Γ to Z", "from_the_edge_when_undoped_eV": 0.254, "change_eV": 0.013}], "conduction_band_at_the_level_that_one_electron_for_each_dopant_would_reach": {"slope_over_the_undoped_band's": 1.01, "at_each_pair_of_k_points": [0.99, 1.02, 1.01, 1.01], "with_only_the_seven_nearest_put_down_to_the_array": 1.01, "with_the_array's_own_slowing": 0.99, "weight_kept_percent": 98, "on_the_dopant_percent": 0.1, "on_the_replaced_atom_when_undoped_percent": 0.2}, "scattering_potential_for_electrons_eV_ang3": 39.0}, "LAK, a meta-GGA made for gaps and bonding": {"k_mesh": "3×3×3, through Γ", "spin": "It was run without spin.", "outcome": "It gives no free carriers.", "undoped_gap_eV": 0.929, "gap_change_eV": -0.007, "conduction_edge": {"shift_eV": -0.007, "weight_kept_percent": 99, "on_the_dopant_percent": 0.0}, "valence_edge": {"shift_eV": 0.0, "weight_kept_percent": 99, "on_the_dopant_percent": 0.3}, "gap_between_the_cell's_filled_and_empty_bands_at_the_k_points_run_eV": 0.922, "next_valleys": [{"band": "conduction", "at": "0.33 of the way from Γ to Z", "from_the_edge_when_undoped_eV": 0.156, "change_eV": 0.01}], "conduction_band_at_the_level_that_one_electron_for_each_dopant_would_reach": {"slope_over_the_undoped_band's": 1.01, "at_each_pair_of_k_points": [0.99, 1.01, 1.01, 1.01], "with_only_the_seven_nearest_put_down_to_the_array": 1.0, "with_the_array's_own_slowing": 0.99, "weight_kept_percent": 99, "on_the_dopant_percent": 0.1, "on_the_replaced_atom_when_undoped_percent": 0.3}, "scattering_potential_for_electrons_eV_ang3": 28.0}, "no_result": {"HSE06": "It wasn't run in this cell."}, "agreement": "The methods agree on the number of free carriers. At the undoped lattice the gap changes by no more than 0.01 eV in r²SCAN, TASK and LAK."}, "run_times": ["PBEsol relaxation of a doped cell in VASP, 12 runs (64 atoms): 275 to 648 s each on 8 vCPUs (AMD EPYC, Intel Xeon).", "r²SCAN relaxation of a doped cell in VASP, 2 runs (64 atoms): 382 to 977 s each on 16 vCPUs (AMD EPYC, Intel Xeon).", "r²SCAN relaxation of a doped cell in VASP, 3 runs (64 to 256 atoms): 1,203 to 15,207 s each on 32 vCPUs (AMD EPYC, Intel Xeon).", "r²SCAN bands of the doped cell in VASP (256 atoms): 8,267 s on 32 vCPUs (AMD EPYC).", "r²SCAN bands of the undoped cell in VASP (256 atoms): 7,905 s on 32 vCPUs (AMD EPYC).", "TASK bands of the doped cell in VASP (256 atoms): 7,687 s on 32 vCPUs (AMD EPYC).", "TASK bands of the undoped cell in VASP (256 atoms): 5,262 s on 32 vCPUs (AMD EPYC).", "LAK bands of the doped cell in VASP (256 atoms): 8,686 s on 32 vCPUs (AMD EPYC).", "LAK bands of the undoped cell in VASP (256 atoms): 7,654 s on 32 vCPUs (Intel Xeon).", "r²SCAN stress of the doped cell in VASP (256 atoms): 16,349 s on 32 vCPUs (AMD EPYC).", "r²SCAN stress of the undoped cell in VASP (256 atoms): 17,857 s on 32 vCPUs (AMD EPYC)."]}